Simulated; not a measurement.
{"material": "amorphous SiO₂/largely crystalline HfO₂ with an oxide layer of 75% W and 25% Nb", "family": "dipole layers between amorphous silica and largely crystalline hafnia", "design": {"dopant": "W", "codopant": "Nb", "share": 25}, "added_cations_1e14_per_cm2": {"Nb": 1.81, "W": 5.44}, "method": "Learned potentials made this structure. NEP89 quenched the two films, and PET-MAD relaxed them, and then, with every mass set to 25 u, melted the middle of the stack at 5000 K, held it at 3200 K for 4.5 ps, cooled it to 1400 K in 9 ps and then to 100 K, and relaxed it. r²SCAN at 500 eV (PAW, Γ point, dipole correction) then relaxed it for up to 12 steps, towards 0.12 eV/Å. Atoms tagged 0 stayed where the potentials put them, and those tagged 2 moved as one body. The undoped stacks' and crystalline oxides' values were calculated beforehand in the DFT code, with the same PAW files. A threshold shift is the vacuum step of a blank, which is the same stack with a layer of HfO₂, less this stack's.", "check_against_measurements": "This method missed its check: for six elements, differences between mean shifts were 0.32 V off, where 0.25 was allowed and predicting no change gives 0.44. That supports a large change's direction, and not its size. The other quantities are unchecked. No measured shift was compared for Nb. No measured shift was compared for W.", "limits": "There is no silicon channel, gate metal or fixed charge, and the layer was put at the interface by hand. The potentials have no explicit long-range electrostatics. PET-MAD's energies favour large dipoles more than r²SCAN's do, so it probably exaggerates differences between layers. The slab's free faces can set its gap. The melt's height is fixed by an assumed volume for each oxide, which the added thickness mostly repeats.", "note": "This is one small glass. Its step scatters from glass to glass by 0.6 to 1.2 V, depending on the layer, so only the mean of many is a prediction. A state's shares are as the DFT code divides it among the atoms, and another division would give other shares.", "zero_of_the_shifts": "The blank only adds HfO₂ to HfO₂, which should shift nothing, yet its vacuum step lies 0.26 ± 0.05 V from that of the stack with no layer, for an unknown cause. So the zero of these shifts is unsure by about that much, and those from the blank were mostly more negative than the measured ones. This layer's mean shift is negative from the blank and positive from the stack with no layer, so the calculation doesn't show which way it moves a threshold.", "threshold_shift_of_all_cells_V": {"mean": -0.154, "standard_error": 0.077, "cells": 127, "mean_from_the_stack_with_no_layer": 0.11}, "r2SCAN": {"vacuum_step_hafnia_less_silica_eV": -1.105, "slab_gap_eV": 2.711, "highest_filled_state_shares": {"Si": 0.0, "O": 0.96, "Hf": 0.04, "Nb": 0.0, "W": 0.0}, "lowest_empty_state_shares": {"Si": 0.01, "O": 0.37, "Hf": 0.05, "Nb": 0.07, "W": 0.5}, "threshold_shift_V": 0.144, "largest_force_left_eV_per_angstrom": 0.11, "dopants": {"Nb": {"effective_coordination_number": 4.67, "oxygen_bond_angstrom": 1.912, "share_of_its_oxygens_on_Si": 0.3, "share_of_its_oxygens_on_Hf": 0.4}, "W": {"effective_coordination_number": 4.42, "oxygen_bond_angstrom": 1.828, "share_of_its_oxygens_on_Si": 0.15, "share_of_its_oxygens_on_Hf": 0.59}}, "Si_O_Si_bridges": 43, "oxygens_on_one_Si": 10, "O_O_bonds": 0}, "structure_from_the_learned_potentials": {"cell_angstrom": [10.5, 10.5, 31.0], "elements": "Si O Si O O Si Si O Si O O O O Si O Si O O O O Si O Si O O Si Si Si O O O O Si O O Si O O O Si O O O Si O Si O O O O O O O Si Si O O O O O O O Si Si Si O Si O O Si O O Hf Hf Hf Hf Hf O O O Hf Hf O Hf Hf O O O O O O Hf O O O O O O Hf Hf O Hf O O O O O O Hf O O O Hf O Hf O Hf Hf O O O O O Hf O Hf O O O O O Hf Hf O Hf Hf O O O O O O O O O Nb O W W O O O O O W O O Nb O O O O O O W O O O O W W O O O O", "tags": "1111001010010000000001011110000101010010101000101011001100011111111100112221222221112211211212121111121211121212221211212212121212211221211121221111111111111111111111111111111", "positions_angstrom": [[7.244, 4.793, 9.332], [4.526, 2.521, 11.947], [1.148, 0.424, 12.925], [2.147, 1.23, 11.906], [0.617, 8.298, 5.986], [5.634, 7.336, 8.666], [5.672, 3.654, 11.871], [6.863, 6.361, 9.116], [10.228, 7.594, 11.164], [8.092, 10.269, 8.062], [0.619, 5.64, 6.121], [5.222, 8.066, 10.036], [3.835, 1.949, 5.495], [0.667, 4.243, 6.951], [4.625, 6.351, 7.84], [8.202, 0.136, 6.467], [4.425, 3.103, 7.737], [7.179, 9.641, 5.655], [0.771, 4.534, 8.55], [8.822, 2.155, 8.696], [4.677, 1.736, 8.575], [6.129, 4.16, 10.382], [8.435, 2.931, 7.329], [2.944, 8.913, 9.27], [6.967, 2.955, 12.532], [3.782, 5.392, 13.565], [3.612, 1.388, 11.246], [1.352, 7.004, 6.581], [7.817, 1.752, 6.344], [5.42, 7.312, 5.494], [9.778, 3.491, 6.629], [0.758, 8.619, 10.447], [3.579, 0.453, 6.138], [8.721, 4.468, 9.925], [2.006, 3.444, 6.519], [3.955, 8.914, 10.54], [9.753, 10.49, 5.987], [1.272, 7.04, 8.215], [3.705, 6.902, 14.197], [5.799, 8.831, 6.06], [4.305, 10.406, 11.108], [2.869, 7.014, 6.033], [3.458, 8.12, 11.854], [7.788, 0.97, 9.11], [6.238, 1.427, 8.899], [0.658, 9.84, 6.483], [8.968, 8.514, 11.586], [2.009, 0.063, 5.928], [9.968, 6.539, 9.976], [0.725, 9.852, 8.092], [8.181, 0.427, 10.554], [5.783, 9.774, 16.17], [3.978, 0.544, 7.716], [3.627, 3.347, 6.341], [0.932, 5.198, 12.517], [10.182, 0.245, 12.287], [5.976, 8.555, 7.653], [4.214, 4.76, 5.742], [7.401, 4.099, 7.852], [2.56, 5.223, 12.55], [1.794, 9.479, 13.247], [3.594, 1.942, 9.75], [7.618, 2.603, 13.955], [10.272, 4.948, 9.822], [8.752, 10.121, 11.829], [5.126, 4.894, 12.82], [1.386, 8.581, 8.965], [9.172, 2.326, 13.835], [4.566, 9.791, 5.577], [4.319, 6.324, 6.237], [7.57, 10.312, 12.893], [0.532, 4.421, 11.153], [6.88, 4.362, 23.974], [9.468, 2.609, 25.073], [4.217, 9.611, 25.066], [0.134, 6.527, 17.624], [9.47, 9.608, 25.07], [8.321, 0.862, 25.498], [5.471, 6.11, 23.49], [2.75, 6.111, 23.685], [1.634, 4.362, 23.977], [5.555, 5.847, 21.267], [0.493, 4.446, 13.872], [0.512, 2.523, 21.157], [9.467, 6.108, 25.072], [5.511, 4.364, 25.449], [6.462, 7.844, 21.756], [6.147, 4.232, 17.292], [0.261, 7.864, 25.439], [0.929, 5.533, 19.431], [6.822, 4.35, 21.894], [1.634, 7.862, 23.969], [6.374, 6.547, 15.671], [8.32, 4.362, 25.501], [6.789, 0.946, 21.851], [0.26, 4.357, 25.447], [0.058, 8.305, 16.49], [1.502, 0.77, 21.836], [10.459, 9.783, 21.389], [0.092, 2.92, 15.075], [2.308, 2.536, 20.04], [6.883, 7.857, 23.971], [3.325, 4.222, 17.984], [2.747, 2.614, 23.689], [4.845, 4.076, 20.088], [1.556, 4.391, 21.762], [8.097, 9.117, 15.139], [0.222, 2.604, 23.491], [2.807, 4.58, 20.067], [8.001, 6.108, 23.679], [3.644, 6.124, 20.962], [5.468, 2.62, 23.49], [6.884, 0.862, 23.971], [2.747, 9.612, 23.678], [5.762, 9.794, 21.355], [5.51, 0.863, 25.438], [7.954, 2.695, 21.415], [2.881, 0.469, 20.034], [8.321, 7.854, 25.498], [0.878, 8.052, 18.757], [7.996, 2.613, 23.684], [3.07, 7.865, 25.496], [6.442, 6.487, 19.561], [4.218, 2.613, 25.075], [0.764, 7.863, 21.704], [1.631, 0.861, 23.971], [9.446, 1.204, 21.503], [3.07, 0.86, 25.497], [10.049, 2.356, 19.252], [0.219, 9.613, 23.485], [5.511, 7.862, 25.442], [5.306, 10.259, 18.038], [5.526, 2.822, 18.68], [3.07, 4.365, 25.506], [4.219, 6.112, 25.075], [0.116, 5.953, 21.334], [5.47, 9.607, 23.482], [3.858, 9.856, 21.291], [4.891, 1.154, 19.649], [0.578, 4.61, 16.583], [0.226, 6.107, 23.492], [9.546, 3.973, 21.418], [0.261, 0.857, 25.445], [7.993, 9.609, 23.689], [7.441, 2.888, 19.478], [3.505, 8.68, 13.681], [3.537, 4.587, 15.005], [7.217, 5.16, 16.193], [7.801, 7.723, 19.847], [2.17, 6.398, 16.811], [1.964, 2.739, 16.11], [8.789, 6.525, 20.816], [6.894, 1.421, 14.825], [8.782, 7.599, 18.394], [0.395, 9.559, 17.775], [3.473, 9.798, 18.516], [4.188, 1.519, 17.08], [8.69, 1.794, 18.141], [5.295, 9.243, 13.668], [0.89, 10.318, 19.616], [3.9, 1.706, 14.379], [9.273, 10.43, 17.955], [8.679, 9.149, 20.716], [3.224, 9.825, 15.323], [3.033, 1.12, 15.718], [1.437, 0.229, 16.958], [6.383, 9.179, 19.419], [6.784, 1.287, 17.805], [7.446, 4.052, 14.762], [2.449, 4.661, 16.496], [6.768, 10.035, 14.619], [9.194, 2.564, 16.569], [8.796, 5.624, 16.891], [0.341, 6.728, 12.41], [1.149, 1.251, 14.357]]}, "structure_after_r2SCAN": {"cell_angstrom": [10.5, 10.5, 31.0], "elements": "Si O Si O O Si Si O Si O O O O Si O Si O O O O Si O Si O O Si Si Si O O O O Si O O Si O O O Si O O O Si O Si O O O O O O O Si Si O O O O O O O Si Si Si O Si O O Si O O Hf Hf Hf Hf Hf O O O Hf Hf O Hf Hf O O O O O O Hf O O O O O O Hf Hf O Hf O O O O O O Hf O O O Hf O Hf O Hf Hf O O O O O Hf O Hf O O O O O Hf Hf O Hf Hf O O O O O O O O O Nb O W W O O O O O W O O Nb O O O O O O W O O O O W W O O O O", "tags": "1111001010010000000001011110000101010010101000101011001100011111111100112221222221112211211212121111121211121212221211212212121212211221211121221111111111111111111111111111111", "positions_angstrom": [[7.269, 4.799, 9.332], [4.649, 2.479, 11.958], [1.207, 0.478, 12.947], [2.211, 1.313, 11.958], [0.617, 8.298, 5.986], [5.634, 7.336, 8.666], [5.75, 3.655, 11.899], [6.863, 6.361, 9.116], [10.291, 7.613, 11.211], [8.092, 10.269, 8.062], [0.619, 5.64, 6.121], [5.23, 8.07, 10.033], [3.835, 1.949, 5.495], [0.667, 4.243, 6.951], [4.625, 6.351, 7.84], [8.202, 0.136, 6.467], [4.425, 3.103, 7.737], [7.179, 9.641, 5.655], [0.771, 4.534, 8.55], [8.822, 2.155, 8.696], [4.677, 1.736, 8.575], [6.187, 4.157, 10.405], [8.435, 2.931, 7.329], [2.961, 8.903, 9.252], [7.059, 3.011, 12.583], [3.837, 5.388, 13.596], [3.665, 1.403, 11.266], [1.352, 7.004, 6.581], [7.817, 1.752, 6.344], [5.42, 7.312, 5.494], [9.778, 3.491, 6.629], [0.802, 8.63, 10.456], [3.579, 0.453, 6.138], [8.752, 4.488, 9.912], [2.006, 3.444, 6.519], [3.956, 8.906, 10.537], [9.753, 10.49, 5.987], [1.272, 7.04, 8.215], [3.78, 6.912, 14.186], [5.799, 8.831, 6.06], [4.296, 10.396, 11.118], [2.869, 7.014, 6.033], [3.472, 8.102, 11.847], [7.788, 0.97, 9.11], [6.238, 1.427, 8.899], [0.658, 9.84, 6.483], [9.052, 8.552, 11.657], [2.009, 0.063, 5.928], [10.004, 6.55, 10.034], [0.725, 9.852, 8.092], [8.215, 0.415, 10.545], [5.839, 9.821, 16.18], [3.978, 0.544, 7.716], [3.627, 3.347, 6.341], [0.98, 5.198, 12.556], [10.243, 0.317, 12.29], [5.976, 8.555, 7.653], [4.214, 4.76, 5.742], [7.401, 4.099, 7.852], [2.607, 5.186, 12.595], [1.867, 9.528, 13.221], [3.621, 1.95, 9.769], [7.676, 2.643, 14.018], [10.304, 4.96, 9.845], [8.816, 10.166, 11.847], [5.172, 4.889, 12.835], [1.397, 8.581, 8.962], [9.23, 2.358, 13.92], [4.566, 9.791, 5.577], [4.319, 6.324, 6.237], [7.642, 10.381, 12.919], [0.556, 4.436, 11.186], [6.901, 4.242, 24.057], [9.488, 2.489, 25.156], [4.238, 9.492, 25.148], [0.204, 6.485, 17.695], [9.491, 9.489, 25.153], [8.342, 0.743, 25.581], [5.492, 5.99, 23.572], [2.77, 5.991, 23.768], [1.654, 4.242, 24.059], [5.604, 5.728, 21.335], [0.538, 4.46, 13.919], [0.566, 2.415, 21.24], [9.488, 5.988, 25.155], [5.532, 4.245, 25.532], [6.504, 7.724, 21.829], [6.214, 4.197, 17.406], [0.282, 7.744, 25.522], [0.969, 5.47, 19.507], [6.852, 4.219, 21.975], [1.655, 7.743, 24.052], [6.418, 6.547, 15.819], [8.34, 4.242, 25.583], [6.82, 0.834, 21.925], [0.281, 4.238, 25.529], [0.098, 8.261, 16.565], [1.554, 0.655, 21.911], [10.511, 9.675, 21.465], [0.155, 2.935, 15.144], [2.363, 2.443, 20.12], [6.904, 7.737, 24.053], [3.378, 4.212, 18.052], [2.768, 2.494, 23.772], [4.887, 3.965, 20.177], [1.605, 4.287, 21.837], [8.146, 9.148, 15.147], [0.243, 2.484, 23.573], [2.848, 4.493, 20.142], [8.022, 5.988, 23.762], [3.699, 6.019, 21.044], [5.489, 2.5, 23.572], [6.905, 0.742, 24.054], [2.767, 9.493, 23.76], [5.808, 9.675, 21.444], [5.531, 0.744, 25.52], [8.001, 2.579, 21.509], [2.947, 0.38, 20.093], [8.342, 7.735, 25.581], [0.957, 8.002, 18.813], [8.017, 2.494, 23.767], [3.091, 7.746, 25.579], [6.499, 6.384, 19.635], [4.238, 2.494, 25.158], [0.794, 7.75, 21.785], [1.652, 0.742, 24.054], [9.499, 1.087, 21.586], [3.091, 0.74, 25.579], [10.093, 2.278, 19.348], [0.24, 9.493, 23.568], [5.532, 7.742, 25.524], [5.378, 10.185, 18.096], [5.59, 2.747, 18.754], [3.091, 4.245, 25.589], [4.24, 5.993, 25.158], [0.144, 5.838, 21.418], [5.49, 9.488, 23.565], [3.913, 9.752, 21.345], [4.937, 1.072, 19.693], [0.658, 4.594, 16.627], [0.247, 5.987, 23.575], [9.594, 3.861, 21.512], [0.282, 0.737, 25.527], [8.014, 9.489, 23.771], [7.489, 2.794, 19.571], [3.566, 8.694, 13.668], [3.629, 4.606, 15.048], [7.261, 5.145, 16.306], [7.848, 7.629, 19.94], [2.237, 6.383, 16.857], [2.053, 2.744, 16.153], [8.819, 6.431, 20.924], [6.93, 1.455, 14.854], [8.854, 7.525, 18.503], [0.467, 9.52, 17.838], [3.541, 9.739, 18.551], [4.249, 1.487, 17.136], [8.749, 1.743, 18.215], [5.351, 9.259, 13.657], [0.945, 10.25, 19.679], [3.964, 1.711, 14.442], [9.34, 10.387, 18.012], [8.716, 9.052, 20.822], [3.266, 9.817, 15.317], [3.092, 1.102, 15.769], [1.488, 0.201, 16.998], [6.429, 9.082, 19.49], [6.853, 1.218, 17.872], [7.483, 4.072, 14.846], [2.53, 4.651, 16.545], [6.816, 10.065, 14.632], [9.272, 2.55, 16.661], [8.856, 5.576, 16.984], [0.422, 6.741, 12.446], [1.201, 1.27, 14.399]]}, "run_times": ["melt and quench of 2 cells with the learned potential PET-MAD, 64 runs (175 atoms): 2,221 to 6,387 s each on 4 vCPUs (AMD EPYC, Intel Xeon).", "r²SCAN relaxation, 128 runs (175 atoms): 112 to 1,471 s each on 16 vCPUs (AMD EPYC, Intel Xeon).", "HSE06 single point, 4 runs (175 atoms): 628 to 1,194 s each on 16 vCPUs (AMD EPYC, Intel Xeon)."]}